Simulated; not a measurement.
{"formula": "FePd8Al2", "space_group": "C2/m", "property": "magnetocrystalline anisotropy and orbital moments", "method": {"name": "r²SCAN with spin–orbit coupling, in the projected form, by second variation, summed by tetrahedra", "program": "dft", "known_error": "On 20 ferromagnetic metals in our tests, given their measured structures and orders, it had the measured easy direction for 16 and the anisotropy constant within a factor of two for 10, but another order can reverse its sign. r²SCAN has no unique form for spins that can tilt. On 60 random magnets with small cells, in the DFT code but with smearing, older PAW data and coarser k-meshes, the spin–orbit part in its multicollinear form, which we trust less, differed from the projected form's by a median of 21%, and had the other sign for 6. In the projected form, second variation came within 10% of self-consistent runs for 56 of the 58 of those that had both."}, "notes": ["The anisotropy is for 0 K, and includes the dipolar energy. We haven't tested the orbital moments against measurements.", "An element's sites are numbered as they come in the structure.", "The remaining notes are on the crystal's structure and ground state.", "r²SCAN puts the magnetic metals Cr, Fe and Co too low in energy beside many of their compounds, so one that has been made can seem unstable, most of all where that element is among its competing phases.", "r²SCAN can give a metal moments that are too large, or that the real one lacks, and can choose the wrong order."], "caution": "Some of these results are doubtful; see the notes after them.", "structure": {"cell": {"a": 13.496, "b": 4.059, "c": 6.181, "beta": 109.54}, "sites": [["Fe", "2a", 0, 0, 0], ["Pd", "4i", 0.105, 0, 0.4618], ["Pd", "4i", 0.1753, 0, 0.9299], ["Pd", "4i", 0.3453, 0, 0.7848], ["Pd", "4i", 0.4607, 0, 0.2651], ["Al", "4i", 0.284, 0, 0.3438]], "relaxed_in": "r²SCAN", "starting_structure": "a calculated one from the Alexandria database"}, "values": {"anisotropy_constant_MJ_per_m3": 0.0075, "anisotropy_energy_meV_per_magnetic_atom": 0.0075, "hard_axis": "[1 0 −1]", "direction_is_clear_of_the_k_point_error": false, "spin_magnetisation_T": 0.28, "orbital_moments_μB": {"spins along [0.31 0 1]": {"Fe": 0.067, "Pd1": 0.002, "Pd2": 0.012, "Pd3": 0.002, "Pd4": 0.014}, "spins along b": {"Fe": 0.06, "Pd1": 0.004, "Pd2": 0.009, "Pd3": 0.003, "Pd4": 0.011}}}, "ground_state": {"method": "r²SCAN", "program": "dft", "energy_above_hull_meV_per_atom": 35, "magnetic_order": "ferromagnetic"}, "notes_on_the_results": {"notes": ["Spin–orbit coupling is added to the collinear state by second variation. In r²SCAN the spin moments within atomic spheres are Fe 3.49, Pd1 0.04, Pd2 0.10, Pd4 0.12 μB.", "The easiest direction comes out as [0.31 0 1]. Spins along b cost 0.007 meV per magnetic atom more, and along [1 0 −1], the hardest, 0.454. The barrier between the first two is K = 0.007 MJ/m³, to within about 0.019 from the k-points and how they are summed. K is too near its error, so which direction is easier isn't settled.", "In meV per magnetic atom, the energy along b less that along [0.31 0 1] is made of +0.0324 from spin–orbit coupling in second variation with smearing, −0.0015 from removing the smearing and −0.0234 from the dipolar fields between the atoms (without a sample's shape). Half the change in each element's spin–orbit energy is Fe +0.1196, Pd −0.0939, Al +0.0003. That splits what two elements cause together equally between them, and would add up to the first part if second order were exact.", "Orbital moments are means over a site's atoms, projected on orthogonalised (Löwdin) atomic orbitals, in second variation, and positive where parallel to the atom's spin.", "The anisotropy field 2|K|/M would be 0.067 T and the hardness 0.34, but no field, magnetic hardness or energy product is given as a value, since K's sign isn't settled.", "The elements' parts nearly cancel, so second variation may be far off a self-consistent result.", "The dipolar part is summed over the spin density of the run without spin–orbit coupling. It leaves out each atom's field on itself, taking an atom to be all the points that lie nearest to it. With touching spheres as the atoms, it would be −0.0235 meV per magnetic atom, in place of −0.0234.", "In its projected form, r²SCAN sees the spin density only along the direction that is being tested, so a tilt of the spins away from that direction has no exchange field.", "The finest k-mesh has 1,944 points. The directions' energies are summed on it by tetrahedra, which have no smearing but converge more slowly with the k-mesh. The density, the spin and orbital moments and the elements' shares have a Gaussian smearing of 0.1 eV. The PAW data and the cutoff, of 561 eV, are the defaults of the DFT code."]}, "run_times": {"this_property": ["r²SCAN single point (11 atoms, 243 k-points, spin-polarised): 36 s on 8 vCPUs (Intel Xeon).", "NumPy and SciPy, dipolar sum over the spin density: 6 s on 8 vCPUs (Intel Xeon).", "r²SCAN single point with force-theorem magnetic anisotropy, continued from the converged state (11 atoms, 243 k-points, 1,944-point k-mesh for the non-self-consistent bands, spin-polarised): 6.8 min on 8 vCPUs (Intel Xeon).", "Together these used 60 vCPU-minutes."]}}